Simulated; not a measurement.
{"formula": "K2GeF6", "space_group": "P-3m1", "property": "point defect", "of": {"defect": "Ba on K's site"}, "method": {"name": "HSE06 supercell at one k-point, with the atoms held where r²SCAN left them after a search in PBEsol, and corrected for its size", "program": "VASP 6.6.1, with our DFT code for the band gap and the permittivities, and pydefect 0.10.1 for the correction"}, "notes": ["Charges from +1 to −1 were calculated, in a supercell of 54 atoms whose images lie 9.7 Å apart. There, at one mean-value k-point, away from Γ, VASP relaxed eleven defect structures with PBEsol, and then, with r²SCAN, the best at each charge that the defect held. A relaxation stops, often at its first step in the second functional, once it is predicted to gain under 4 meV more in the first or 8 meV in the second, and that gain is counted. One that runs out of steps may have up to 50 meV left. The size correction (after Kumagai and Oba) uses a static permittivity of 5.7 to 7.5 by axis.", "This Ba has its usual valence at a charge of +1, so at −1 the last electrons may be trapped on the host's atoms beside it. Only the nearest neighbours are listed, so longer bonds may be left out.", "The remaining notes are on the crystal's structure and ground state.", "The gap of a halide in r²SCAN is typically 25 to 35% too narrow, by our tests."], "caution": "Some of these results are doubtful; see the notes after them.", "values": {"host_band_gap_eV": 8.74, "stable_charges": [1, -1], "transition_levels": [{"charges": "+1/-1", "above_valence_band_eV": 7.09, "below_conduction_band_eV": 1.66}]}, "structure": {"cell": {"a": 5.61, "c": 4.614}, "sites": [["K", "2d", "1/3", "2/3", 0.2991], ["Ge", "1a", 0, 0, 0], ["F", "6i", 0.1539, 0.8461, 0.7805]], "relaxed_in": "r²SCAN", "starting_structure": "a measured one from the Crystallography Open Database"}, "ground_state": {"method": "r²SCAN", "program": "our DFT code", "energy_above_hull_meV_per_atom": 0, "magnetic_order": "none"}, "notes_on_the_results": {"notes": ["VASP then ran HSE06 on three of the defect's structures and on the perfect cell, with the atoms held. Those are the states that were stable in r²SCAN or might become so, and the hybrid hasn't tested any other charge. The valence-band top is the perfect cell's highest level, moved by r²SCAN's step from its k-point to the true top, and the gap of 8.7 eV is HSE06's by our DFT code.", "As the Fermi level rises through the gap, the defect's charge goes from +1 to −1. (+1/−1) lies 7.09 eV above the valence-band top and 1.66 eV below the conduction-band bottom. It takes more than one electron at once (negative U), and there the charge 0 lies 0.50 eV higher.", "Counting from the valence-band top, the study from r²SCAN's energies, in the same gap, has (+1/0) at 6.26 eV; (0/−1) unsettled at 7.92 eV. That study's energy at a charge of 0 isn't plain r²SCAN's, whose self-interaction tends to spread a carrier. The trapped electron's energy is taken from its orbital, as calculated in the same structure without that carrier. Not all of that study's levels are settled.", "At a charge of +1, it has 12 F at 2.75 to 2.91 Å, where K had 12 F at 2.82 to 2.96 Å. At a charge of −1, it has 12 F at 2.61 to 2.93 Å, where K had 12 F at 2.82 to 2.96 Å.", "With self-interaction taken out, the study in r²SCAN traps an electron 2.49 eV from the conduction-band bottom, at a charge of 0. Methods can differ by half an eV or more on such a carrier, even on one structure.", "HSE06 often makes so wide a gap too narrow, by a few tenths of an eV or, in the widest, by over 2 eV, so levels may lie further from one edge or both than is given, and one just inside the true gap may be missed."], "on_the_method": {"known_error": "Twenty donors' levels were 0.13 eV from measured ones on average, but the eight deeper than 0.1 eV were 0.3 off and the worst 1.2."}}, "run_times": {"this_property": ["Our DFT code, r²SCAN single point (9 atoms, 80 k-points): 5 s on 4 vCPUs (AMD EPYC).", "Our DFT code, HSE06 single point with band energies (9 atoms, 48 k-points, bands at 2 k-points): 18 s on 16 vCPUs (AMD EPYC).", "Our DFT code, r²SCAN single point with band energies (9 atoms, 175 k-points, bands at 4 k-points): 7 s on 4 vCPUs (AMD EPYC).", "Our DFT code, r²SCAN DFPT Γ-point phonons, permittivity and Born charges with their ground state (9 atoms, 80 k-points, further k-points of its own for the field's response): 13 s on 16 vCPUs (AMD EPYC).", "pydefect, finite-size charge corrections, 16 runs: 2 to 3 s each on 4 vCPUs, summing to 37 s.", "Its runs, timed or not, include those on the perfect crystal, and the semilocal search for the defect's structures."]}}